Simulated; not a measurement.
{"film": "amorphous In–Ga–Zn oxide (In:Ga:Zn = 1:1:2)", "defect": "one H in an oxygen vacancy", "series": "Single H atoms in oxygen vacancies in amorphous In–Ga–Zn oxide (In:Ga:Zn = 1:1:2), from site to site", "method": "Plane-wave PAW DFT in our DFT code, at the one k-point (¼, ¼, ¼) and at the film's own fixed lattice. r²SCAN found the structures, with the middle of a smooth cutoff at 330 eV in the searches and then at 540 eV. HSE06, DD-PBE0 and HISS are single points at those structures, at 510 eV. DD-PBE0 has 1/ε∞ = 0.28 of exact exchange, by the film's calculated ε∞, and HISS is a double range-separated hybrid. An even number of electrons was relaxed without spin, and then tested for a lower magnetic state in r²SCAN, but in the hybrids only at saddles with a narrow gap. \"HSE06, relaxed\" is no single point, but has each structure converged again in HSE06. At each charge DFT relaxed starting structures about the site, and for a full shell that stayed there a learned potential proposed more. The lowest form at the site was taken, which needn't be the lowest in the cell. Where hops were searched, it then settled, step by step, into any lower minimum that it reaches with its electrons kept, either over less than 0.2 eV or, if that minimum is no hop away, by a way no higher than its lowest hop. Values are for the settled form unless they say otherwise. Only forms with the H on metal were searched, and a hydroxyl beside trapped electrons may lie lower. Further electrons count as the defect's if a metal within 4.2 Å of the H has a good share of them, so their trap may be a new bond beside it. Some starts at −1 moved metals or an O by 1 to 3 Å to make room for one, and how fast such a form arises is unknown. The learned potential followed up only the first round of those starts, and only where that gave a new or lower form. A formation energy has the Fermi level at the conduction edge, counts O from ½O₂ and H from ½H₂ at rest, and has Kumagai and Oba's correction for a charge's images. A level (q/q′) is the Fermi level at which those charges tie. Levels are counted from the same method's conduction edge in the perfect cell, with its atoms at rest, so a negative one is in the gap and a positive one in the band. That edge is at Γ, from a 2×2×2 mesh. Electrons that spread over more than a quarter of the atoms are the band's, and give no value. Atoms' shares and charges, lengths and harmonic wavenumbers are r²SCAN's. A free energy adds the ideal gas and three modes for each atom that comes or goes, and no other change in the film's vibrations or edges. To see whether the glass itself had relaxed, each full shell's form was undone, with any missing O put back in the best of up to 25 holes. A form one hop away wasn't, and may include such a gain. It's the end of one of the lowest few hops, and others may end lower. In, Ga and Zn count as bonded to O within 2.65, 2.35 and 2.5 Å, and to H within 2.45, 2.2 and 2.25. A bond to O is broken or made if it passes that by 0.15 Å on both sides. Coordinates are in Å from the O, the vacant site, the H or the middle of two H.", "film's_making": "The film is modelled by 8 cubic, periodic and stoichiometric cells of 162 atoms, with no surface and no hydrogen of their own. A learned potential cooled each from a melt, at 30 K/ps from 1,900 to 700 K, at no pressure. Most compositions were cooled more slowly, but those like this one then tend to crystallise. r²SCAN relaxed the cells to zero pressure, though a cube keeps a shear stress of about 1 GPa, and aged them: it put a vacancy (neutral, and +2) or a proton at each O, or a hydride beside each metal atom, relaxed, undid that and relaxed again, and kept any form that was over 0.04 eV lower with no O–O or metal–metal bond. A wider search can still find lower ones. A sputtered or ALD film isn't made so, and its structure may differ.", "known_errors": "At 34 sites r²SCAN's search was repeated with twice the effort and another seed. Of their 60 forms, 49 kept their energy within 0.05 eV. Seven came out lower, by up to 0.4 eV (about 30% of r²SCAN's gap), and four higher, by up to 0.75. Forms in five compositions were relaxed again in cells eight times as large, in r²SCAN at the lower cutoff and with no new search. Some bare vacancies then gave their electrons to the band, and fell by 0.4 to 1.5 eV (30% of r²SCAN's gap or more), so the small cell can hold forms that a film wouldn't. They were all three neutral ones whose filled level lay within 0.3 eV of the conduction edge, three of 13 from there to 0.7, and seven of nine at +1 within 0.6, but none of 13 deeper forms. With electrons kept at the defect, 39 levels moved by 0.05 eV (root mean square; 4% of that gap), and 81 formation energies by 0.06, but 20 others, in which more than five atoms move over 0.5 Å, by 0.18 (15%). At the same structures, 16 r²SCAN levels differed in VASP by 0.04 eV, and 40 formation energies by 0.07 (root mean squares; 3 and 5% of the gap). From each method's conduction edge, 29 levels lay on average 0.57 eV higher in r²SCAN than in the RPA with G₀W₀'s edge, and 0.40 higher in HSE06 (19 and 14% of G₀W₀'s gap). DD-PBE0's and HISS's differed from the RPA's by 2 and 5% of it (root mean squares), though their gaps are 17% wider. Those tests were made before starts that rearrange the film were added at −1. With about twice the starts, that form's energy then stayed within 0.05 eV at 11 of 16 sites, fell at two, by up to 0.7 eV (about half of r²SCAN's gap), and rose at three, by up to 0.5. In cells eight times as large, 20 forms with two electrons trapped beside one H were relaxed again too. Five of the nine whose filled level lay over r²SCAN's conduction edge or within 0.3 eV of it gave them to the band, but none of 11 deeper ones. With their electrons kept, their levels moved by 0.05 eV (root mean square; 3% of r²SCAN's gap). ", "lab_check": "We found no measured thermodynamic level or formation energy of this defect in an amorphous film, so those and their trends with composition are unchecked. In crystalline ZnO, r²SCAN makes H on an O site a shallow donor, as is observed. Five of hydrogen's harmonic wavenumbers in crystalline ZnO and In₂O₃ were 5.3% from measured ones in r²SCAN (root mean square, with the stretches' anharmonicity taken out), which just misses our bar of 5%. This defect's two were 8% low and 5% high. HSE06's gap of amorphous InGaZnO₄ is 21% under measured ones, and DD-PBE0's and HISS's are 8 to 9% over.", "cell": {"atoms": "In18 Ga18 Zn36 O90", "side_Å": 12.73, "film's_density_g/cm³": 5.67}, "site": "cell 8, site 130 (InGaZn2), an O that was chosen at random, apart from its cell's others", "that_O_in_the_perfect_film": {"its_metals_(and_how_many_O_each_has)": "Ga at 1.84 Å (4 O), Zn at 2.01 Å (4 O), Zn at 2.09 Å (5 O), In at 2.26 Å (6 O)", "Bader_charge_e": -1.31, "electron's_potential_energy_over_the_mean_at_O_eV": -0.44, "atoms_within_3.5_Å_xyz": "O 0.00 0.00 0.00; Ga 0.91 0.48 1.53; Zn 1.05 0.03 -1.71; Zn -1.82 0.97 -0.34; In -0.94 -2.02 -0.35; O -2.08 -0.68 -1.59; O 0.32 -1.78 -2.16; O 1.25 2.27 1.19; O -0.14 -0.11 2.90; O -0.63 2.82 -1.05; Ga 1.16 2.90 -0.51; O -2.44 -1.84 1.13; O 2.61 -0.05 2.01; O 0.16 1.14 -3.13; O 2.91 -0.11 -1.80"}, "cell's_gap_eV": {"r²SCAN": 1.32, "HSE06": 2.43, "DD-PBE0": 3.41, "HISS": 3.34, "HSE06, relaxed": 2.46}, "calculated_static_permittivity_in_the_correction": 11.5, "charges": [{"charge": "+1", "starting_structures": "26", "hydrogen_is": "H on metal", "hydrogen": [{"nearest_O_Å": 2.637, "its_metals": "Ga at 1.63 Å (3 O), Zn at 1.89 Å (3 O)", "Bader_charge_e": -0.47}], "from_the_chosen_site_Å": 0.59, "film's_change": {"furthest_move": "Zn by 1.27 Å", "move_over_0.5_Å": "1 Zn", "bonds_broken": "2 Zn–O", "bonds_made": "2 Zn–O"}, "atoms_within_3.5_Å_xyz": "H 0.00 0.00 0.00; Ga 0.44 0.61 1.45; Zn 0.62 0.15 -1.78; In -1.55 -2.06 -0.44; O -0.20 -1.61 -2.08; O 0.63 2.42 1.13; O -0.67 0.08 2.80; O 2.12 0.14 2.02; O 2.46 0.04 -1.77; O -2.57 -0.58 -1.57; Ga 0.60 3.11 -0.55; O -0.31 1.23 -3.09; O -3.01 -1.44 1.02; O -0.70 -3.29 0.96", "H's_wavenumbers_cm⁻¹": [1676, 742, 582], "formation_energy_eV": {"r²SCAN": 3.19, "HSE06": 3.28, "DD-PBE0": 3.72, "HISS": 3.82, "HSE06, relaxed": 3.31}, "of_which_the_images'_correction_in_r²SCAN_eV": 0.12, "to_add_for_a_free_energy_eV": {"for its O, against 0.2 bar of O₂": {"100 °C": -0.39}, "for its H, against 0.05 bar of H₂": {"100 °C": 0.3, "250 °C": 0.42}, "note": "Those two gases can't be in equilibrium together. In H₂, water sets a far lower potential for O, which wasn't calculated."}}, {"charge": "0", "starting_structures": "5, of which 5 gave electrons to the conduction band", "no_form": "r²SCAN found none here, and the hybrids weren't tried."}, {"charge": "−1", "starting_structures": "75, of which 46 gave electrons to the conduction band, 4 went to another place or bonding and 4 trapped their charge elsewhere in the film", "hydrogen_is": "H on metal", "hydrogen": [{"nearest_O_Å": 2.289, "its_metals": "Zn at 1.61 Å (3 O), Ga at 1.72 Å (4 O)", "Bader_charge_e": -0.49}], "trapped_electrons": {"of_the_highest_filled_level": "In with 4 O has 18% (and gains 0.61 e), Ga with 3 O has 17% (and gains 0.58 e)", "closest_of_those_metals": "In–Ga at 2.66 Å, against 3.63 in the perfect film"}, "from_the_chosen_site_Å": 1.8, "film's_change": {"furthest_move": "Zn by 1.28 Å", "move_over_0.5_Å": "2 Zn, 1 In and 2 O", "bonds_broken": "2 Zn–O", "bonds_made": "2 Zn–O"}, "atoms_within_3.5_Å_xyz": "H 0.00 0.00 0.00; Zn 0.01 -0.78 -1.41; Ga -0.26 1.70 0.04; Ga -0.62 -0.64 2.05; O -0.49 1.25 1.85; O 1.02 1.87 -1.35; O 1.86 -1.11 -1.59; Zn 2.56 0.61 -1.12; O -1.97 2.01 -0.63; O -1.12 0.18 -2.68; O 1.14 -0.97 2.65; O -0.87 -2.52 -1.48; In -1.90 -2.46 0.59", "H's_wavenumbers_cm⁻¹": [1798, 1124, 525], "trapped_electrons'_Kohn–Sham_level_eV": {"r²SCAN": -0.41, "HSE06": -1.1, "DD-PBE0": -1.99, "HISS": -1.68, "HSE06, relaxed": -1.08}, "formation_energy_eV": {"r²SCAN": 4.71, "HSE06": 4.36, "DD-PBE0": 3.98, "HISS": 4.3, "HSE06, relaxed": 4.32}, "of_which_the_images'_correction_in_r²SCAN_eV": 0.11, "to_add_for_a_free_energy_eV": {"for its O, against 0.2 bar of O₂": {"100 °C": -0.39}, "for its H, against 0.05 bar of H₂": {"100 °C": 0.33}, "note": "Those two gases can't be in equilibrium together. In H₂, water sets a far lower potential for O, which wasn't calculated."}}], "level_(+1/−1)_from_the_conduction_edge_eV": {"r²SCAN": 0.76, "HSE06": 0.54, "DD-PBE0": 0.13, "HISS": 0.24, "HSE06, relaxed": 0.51}, "stable_charge_at_the_conduction_edge,_before_any_hop": {"r²SCAN": "+1", "HSE06": "+1", "DD-PBE0": "+1", "HISS": "+1", "HSE06, relaxed": "+1"}, "those_methods_agree_on_it": true, "formation_energy_of_this_site's_vacancy_with_no_H,_before_any_settling_elsewhere,_by_charge_eV": {"+2": {"r²SCAN": 3.32, "HSE06": 3.53, "DD-PBE0": 4.39, "HISS": 4.42, "HSE06, relaxed": 3.63}, "0": {"r²SCAN": 3.64, "HSE06": 3.42, "DD-PBE0": 3.47, "HISS": 3.69, "HSE06, relaxed": 3.43}}, "energy_of_filling_it_from_H₂,_for_each_H,_with_electrons_at_the_conduction_edge_eV": {"from charge 0 to +1": {"r²SCAN": -0.46, "HSE06": -0.14, "DD-PBE0": 0.25, "HISS": 0.13, "HSE06, relaxed": -0.12}, "from charge +2 to +1": {"r²SCAN": -0.14, "HSE06": -0.25, "DD-PBE0": -0.67, "HISS": -0.6, "HSE06, relaxed": -0.32}}, "note_on_the_runs": "A run of rough relaxations has up to four, with the time of all and the steps of the longest.", "run_times": ["rough r²SCAN relaxations of a search, in our DFT code, 14 runs (162 atoms): 45 to 562 s each on 8 vCPUs (AMD EPYC, Intel Xeon).", "relaxations with a learned potential, and not DFT, 2 runs (162 atoms): 4 to 7 s each on one shared H100.", "rough r²SCAN relaxations of a search, in our DFT code, 29 runs (162 atoms): 78 to 2,422 s each on 4 vCPUs (AMD EPYC, Intel Xeon).", "r²SCAN relaxation and single point, in our DFT code, 5 runs (162 atoms): 175 to 380 s each on 8 vCPUs (AMD EPYC, Intel Xeon).", "single points in HSE06, DD-PBE0, HISS, with the search for lower states, in our DFT code, 2 runs (162 atoms): 41 to 42 s each on one H200.", "HSE06 relaxation and single point, in our DFT code, 2 runs (162 atoms): 21 to 23 s each on one H200.", "r²SCAN force constants by finite differences, in our DFT code, 3 runs (162 atoms): 213 to 345 s each on 8 vCPUs (AMD EPYC, Intel Xeon).", "single points in HSE06, DD-PBE0, HISS, with the search for lower states, in our DFT code (162 atoms): 65 s on one H100.", "HSE06 relaxation and single point, in our DFT code (162 atoms): 30 s on one H100.", "the molecule O₂ in each method, in our DFT code (2 atoms): 54 s on one H200.", "the molecule H₂ in each method, in our DFT code (2 atoms): 43 s on one H200.", "single points in r²SCAN, HSE06, DD-PBE0, HISS, with the search for lower states, in our DFT code (162 atoms): 154 s on one H200.", "single points in HSE06, with the search for lower states, in our DFT code (162 atoms): 38 s on one H200."]}